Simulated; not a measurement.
{"fragment": "SiBr2CH3", "formula": "SiCH3Br2", "face": "tetragonal MoSi₂(110)", "about": "Part of a network of reactions for the thermal atomic layer deposition of MoSi2 on itself. The slab was cut from the crystal at rev-vdW-DF2's lattice (a = 3.215, c = 7.867 Å), and is 6.8 Å thick, with its lowest 50% of atoms held and Mo and Si outermost. In rev-vdW-DF2 its surface energy is 8% above that of the lowest face that was tried, (112), at chemical potentials midway between those of the film's equilibria with its two neighbouring solids. In rev-vdW-DF2's tests of this slab with Cl, CO and an adatom, a finer k-mesh than the energies' moved an energy of adsorption by up to 0.005 eV (0.2%), a wider cell (where the site was the same) by 0.007 eV (0.3%), and more held layers by 0.04 eV (2.1%), where the percentages are of those energies' mean size. The film is taken to be this form of the crystal, though it may grow in another, or be amorphous.", "method": "Plane-wave PAW DFT. rev-vdW-DF2 made the structures and vibrations, from starts that learned potentials proposed, and r²SCAN+rVV10, optB88-vdW and RPBE are single points on those structures. optB88-vdW is close kin to rev-vdW-DF2, so their agreement shows little, and RPBE has no dispersion, so it binds large fragments too weakly. A star marks what is adsorbed. Each fragment is alone in its cell on a clean face, where a film that grows is crowded and rough. Energies are electronic, with no zero-point energy unless they say so. The slab is Mo28Si56, with its lowest 42 atoms held, in a cell of 1.25 nm² by 25 Å, with a dipole correction. Its k-mesh is 2×2 shifted for structures and 3×3 for energies, which are extrapolated from a Gaussian smearing of 0.2 eV. Each energy had a search for lower electronic states. rev-vdW-DF2's also tested for a magnet, and the other methods have spin only where it found one. Free molecules and solids were relaxed in rev-vdW-DF2 too, in cells and meshes of their own, and each method has one cutoff for them and the slab. Atoms count as bonded within 1.22 times the sum of their covalent radii plus 0.1 Å, and hollows of different stacking aren't told apart. Wavenumbers are with the slab held still, so by the reduced mass the stretch of a bond to one of its atoms is too low, by up to about half where that atom is much the lighter.", "search": "The learned potential PET-MAD relaxed 112 starts, which were made by docking it at random sites. It then tried 64 changes to the lowest. Another learned potential relaxed 144 more starts. DFT relaxed 2 of the proposed structures.", "known_errors": ["Against 9 binding energies of H, O and small molecules on Ru, Rh and Ir, derived from measurements, the mean absolute error was 0.33 eV (29% of the mean size) in rev-vdW-DF2, 0.49 (43%) in r²SCAN+rVV10, 0.33 (29%) in optB88-vdW and 0.29 (25%) in RPBE. In rev-vdW-DF2, all of them were too strong. RPBE's error is mostly that of NH₃ and two alkanes, which it binds too weakly or not at all. In rev-vdW-DF2, 7 differences between them of over 0.2 eV (0.61 on average) were 25% off, and 100% had the right sign. So rev-vdW-DF2 missed our pass mark (0.2 eV and 25%, with differences under 50% off and 85% right in sign). Trends between faces are barely tested. No measured case had a halogen, a precursor or a large ligand, or was on Mo or a compound.", "A random 75 early fragments were searched again, about three times as hard and from another seed. In rev-vdW-DF2 that found a state over 0.1 eV lower (3% of a mean formation energy) in 6 of them, by at most 0.8 eV. The larger ones among them had had about 50 to 65 starts on PET-MAD, where later ones have 112."], "first_starts_that_became_something_else_on_PET-MAD": {"SiCH3* + 2 Br*": 16}, "formation_energy_eV": {"reaction": "CH4(g) + SiH4(g) + 2 HBr(g) → SiBr2CH3* + 3.5 H2(g)", "rev-vdW-DF2": -3.39, "r²SCAN+rVV10": -3.32, "optB88-vdW": -3.39, "RPBE": -1.88, "range": "1.51 eV, 50% of their mean size (0.07 eV without RPBE)", "signs": "agree"}, "in_rev-vdW-DF2": {"bonded": "Si to 1 Mo and 1 Si; Br to 1 Mo (×2)", "bonds_to_the_slab_Å": {"Si5–Mo(s)": [2.48], "Si5–Si(s)": [2.78], "Br6–Mo(s)": [2.75], "Br7–Mo(s)": [2.77]}, "own_bonds_Å": {"C1–H2": 1.1, "C1–H3": 1.1, "C1–H4": 1.1, "C1–Si5": 1.89, "Si5–Br6": 2.57, "Si5–Br7": 2.58}, "bader_charge_e": -0.52, "bader_charges_e": {"C1": -0.71, "H2": 0.03, "H3": 0.04, "H4": 0.03, "Si5": 1.16, "Br6": -0.53, "Br7": -0.53}, "work_function_eV": {"clean": 4.45, "with_it": 4.44}, "d_band_centre_of_the_bonded_atoms_when_clean_eV": -0.11, "largest_move_of_a_slab_atom_Å": 0.21, "wavenumbers_cm-1": "47 64 70 99 119 123 124 143 167 182 191 256 669 737 750 1214 1391 1392 2937 3014 3037", "poses_and_their_eV_above_it_on_the_structures_mesh": [["Si to 1 Mo and 1 Si; Br to 1 Mo (×2)", 0.0], ["Si to 1 Mo and 1 Si; Br to 1 Mo (×2)", 0.03]], "structure_Å": "C1 0.00 0.00 3.98; H2 -0.27 1.06 4.13; H3 -0.53 -0.62 4.70; H4 1.09 -0.11 4.13; Si5 -0.39 -0.44 2.19; Br6 -0.21 -2.99 2.53; Br7 -2.94 -0.68 2.54; Si(s) -1.39 -1.48 -0.19; Mo(s) 0.29 0.44 -0.03; Mo(s) -0.48 -3.87 -0.06; Mo(s) -3.88 -0.92 -0.06"}, "run_times": ["a search for a fragment's poses with the learned potential PET-MAD (91 atoms): 378 s on 16 vCPUs (Intel Xeon).", "relaxations with a learned potential, and not DFT (91 atoms): 31 s on one shared H100.", "rev-vdW-DF2 relaxation of a slab, 3 runs (84 to 91 atoms): 23 to 214 s each on 16 vCPUs (AMD EPYC).", "rev-vdW-DF2 single point on a slab, with a search for lower electronic states, 3 runs (84 to 91 atoms): 23 to 338 s each on 16 vCPUs (AMD EPYC).", "r²SCAN+rVV10 single point on a slab, with a search for lower electronic states, 2 runs (84 to 91 atoms): 89 to 142 s each on 16 vCPUs (AMD EPYC, Intel Xeon).", "optB88-vdW single point on a slab, with a search for lower electronic states, 2 runs (84 to 91 atoms): 34 to 102 s each on 16 vCPUs (AMD EPYC, Intel Xeon).", "RPBE single point on a slab, with a search for lower electronic states, 2 runs (84 to 91 atoms): 37 to 70 s each on 16 vCPUs (AMD EPYC, Intel Xeon).", "rev-vdW-DF2 force constants of an adsorbate by finite differences in the DFT code, 2 runs (91 atoms): 249 to 420 s each on 16 vCPUs (AMD EPYC)."]}